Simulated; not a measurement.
{"formula": "K4CePa3O12", "space_group": "Im-3m", "property": "electric field gradients and quadrupole couplings", "method": {"name": "r²SCAN", "program": "dft", "known_error": "In our tests on 74 crystals, 83 quadrupole couplings of various elements lay typically 10% from the measured ones, and within 25% four times in five, though small ones can be far off."}, "notes": ["The gradients are for atoms at rest. Vzz is the tensor's principal value of largest size. A coupling is the size of eQVzz/h, for the isotope's tabulated quadrupole moment Q (Stone, IAEA, INDC(NDS)-0833, 2021). A site's number counts its element's sites in the structure's order.", "Spin–orbit coupling is left out, which can move the gradients at and beside Ce and Pa. In our tests it moved some heavy elements' by next to nothing, and Bi's in Bi₂Se₃ by over half.", "The remaining notes are on the crystal's structure and ground state.", "Few compounds of Pa have been made, so a missing competing phase is likelier than usual.", "r²SCAN leaves the 4f electron of trivalent Ce at the Fermi level, which can make an insulator a metal. A partly filled 4f shell has several states in r²SCAN, and a calculation can end in one that is up to 0.1 eV per atom above the lowest."], "caution": "Some of these results are doubtful; see the notes after them.", "values": {"sites": {"K": {"Vzz_1e21_V_per_m2": -0.07, "asymmetry": 0.0, "Vzz_axis": "along ⟨111⟩", "isotope": "39K", "quadrupole_coupling_size_MHz": 0.106, "highest_NQR_line_MHz": 0.053}, "Ce": {"Vzz_1e21_V_per_m2": 0.0}, "Pa": {"Vzz_1e21_V_per_m2": null}, "O1": {"Vzz_1e21_V_per_m2": 1.09, "asymmetry": 0.0, "isotope": "17O", "quadrupole_coupling_size_MHz": 0.675, "highest_NQR_line_MHz": 0.202}, "O2": {"Vzz_1e21_V_per_m2": 1.85, "asymmetry": 0.0, "isotope": "17O", "quadrupole_coupling_size_MHz": 1.14, "highest_NQR_line_MHz": 0.343}}}, "structure": {"cell": {"a": 8.719}, "sites": [["K", "8c", 0.25, 0.25, 0.25], ["Ce", "2a", 0, 0, 0], ["Pa", "6b", 0, 0.5, 0.5], ["O", "12d", 0.25, 0, 0.5], ["O", "12e", 0.2565, 0, 0]], "relaxed_in": "r²SCAN", "starting_structure": "a calculated one from the Alexandria database"}, "ground_state": {"method": "r²SCAN", "program": "dft", "energy_above_hull_meV_per_atom": 49, "magnetic_order": "none"}, "notes_on_the_results": {"notes": ["In 10²¹ V/m², Vzz comes out as +6.53 (asymmetry 0.00) at Pa. That isn't given as a value, since the f shell may be partly filled, and this calculation can't be relied on for which of its orbitals are filled.", "Among the atoms of K, Vzz lies along 4 different directions.", "At O1 and O2, a coarser mesh of k-points may change the gradient by up to a quarter, or by 0.04 × 10²¹ V/m² where it is small.", "The remaining notes are on the crystal's structure and ground state.", "The ground state's Fermi level lies about 0.2 eV below a gap of about 2.2 eV, with 1 hole between them for every 20 atoms. A functional without exact exchange, or a high symmetry, can spread out a carrier that the real crystal traps.", "Spin–orbit coupling takes the ground state's density of states at the Fermi level from 0.41 to 0.21 per eV per atom."]}, "run_times": {"this_property": ["r²SCAN single point with electric field gradients (20 atoms, 9×9×9 k-mesh): 22 s on 16 vCPUs (Intel Xeon).", "r²SCAN single point with electric field gradients (20 atoms, 7×7×7 k-mesh): 74 s on 4 vCPUs (Intel Xeon).", "Together these used 11 vCPU-minutes."]}}